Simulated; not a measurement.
{"series": "Cl in place of the O on the dangling bonds in a stack of amorphous HfO₂ on monolayer WS₂", "what_changes": "the site", "about": "These values are gathered from the members' own records, and the series may have further members that aren't given here. A pair of members is compared in the methods that have both. The methods disagree on it if two put it in opposite orders, each by more than any stated margin, and it's otherwise too close to tell if one is within that margin. Signs are counted likewise. A percentage is null where the mean size is within the margin. Agreement between methods doesn't show that they're right.", "quantities": [{"quantity": "the energy that passivation takes up, in eV, with atoms exchanged with their elements and the Fermi level at mid-gap in monolayer WS₂", "methods_and_checks": ["Plane-wave PAW DFT, with waves that fade out about a cutoff of 510 eV and end at 561, the one k-point (¼, ¼, ¼) and 0.01 eV of Gaussian smearing. The meta-GGA r²SCAN and the screened hybrid HSE06 each relaxed all the atoms, at a fixed lattice. In this stack r²SCAN has rVV10 and HSE06 has D3(BJ), and the others have no dispersion. In the model that corrects for periodic images, the sheet has its bulk crystal's permittivities over one layer's spacing, and a further 0.6 Å of vacuum, with smoothed edges, parts it from the insulator on each side. That width was fitted to the far atoms' potentials in 58 charged states of such stacks with glasses, and in five with h-BN. The learned potential PET-MAD proposed the forms. Each defect is in its lowest held charge, and a group such as OH is whole unless a note says otherwise. A layer's band edges are calculated apart, in the same functional on a k-mesh, and lined up by the potential at its inner atoms. They are the bulk material's, and lack a thin layer's confinement, though a monolayer's are those of the lone sheet. A crystal's have r²SCAN's shift from spin–orbit coupling, which nothing else has, and a glass's lie in the tails of its bands. Against 10 measured activation energies of H₂'s reaction with dangling bonds and of the H's loss, with zero-point terms, HSE06 was 0.35 eV off on average (16% of their size). That missed our marks, but beat predicting no change between like cases. The others' mean misses were: HISS 0.36 eV (17%), r²SCAN 0.39 eV (18%). At the Si and Ge of a channel, its barriers counted from H₂ in the gas were on average 0.33 eV too low (21%), and its energies to free an H atom 0.48 eV too high (18%). Some of the measured barriers count from H₂ dissolved in the oxide, which could move that first error by 0.1 eV (6%) either way. Those are all in Si, SiGe, SiC or SiO₂, and no other material's, passivant's or step's energy was checked. r²SCAN's anharmonic X–H stretches were on average 2.6% from 12 measured ones, some of them on free surfaces. That failed our check, as it did no better between like cases than predicting no change. Against 10 measured levels of dangling bonds at Si and SiC under SiO₂, HSE06 was 0.58 eV off on average (28% of the gap). That failed our check, as it did no better between like cases than predicting no change. On Si its +1/0 levels were on average 0.31 eV too low (28%), and its 0/−1 levels 0.13 eV too high (12%). On SiC those of a C adatom over a second-layer C, which may not be the measured centre, were 2.01 eV too high (62%). Against 46 measured levels of main-group defects in bulk crystals, placed in the middle of such stacks' channels, HSE06 gave a value for 43, and was 0.13 eV off on average (7% of the gap). That missed our marks, but beat predicting no change between like cases. Against 24 measured levels of transition metals placed likewise, HSE06 was 0.18 eV off on average (13% of the gap). That passed our check. Against 9 measured levels in insulators, which are less surely assigned, HSE06 gave a value for 7, and was 0.54 eV off on average (8% of the insulator's calculated gap), mostly too low. That missed our marks, but beat predicting no change between like cases. Against 36 measured valence offsets at insulators, HSE06 was 0.73 eV off on average (36% of their size), mostly too low. That missed our marks, but beat predicting no change between like cases. HSE06's isotropic hyperfine couplings were a median of 22% from 9 measured ones. That missed our marks, but beat predicting no change between like cases."], "members": [{"member": "a dangling bond on O, backed by one Hf, at H194, 2.0 Å into the amorphous HfO₂ from interface 1, monolayer WS₂ under amorphous HfO₂", "note": "At mid-gap HSE06 has the charge −1 when bare, and 0 with the passivant.", "HSE06": -1.07, "HISS": -0.81, "r²SCAN": -0.64}, {"member": "a dangling bond on O, backed by three Hf, at H191, 1.9 Å into the amorphous HfO₂ from interface 1, monolayer WS₂ under amorphous HfO₂", "note": "At mid-gap HSE06 has the charge −1 when bare, and 0 with the passivant.", "HSE06": -0.31, "HISS": 0.05, "r²SCAN": 0.04}, {"member": "a dangling bond on O, backed by three Hf, at H196, 1.5 Å into the amorphous HfO₂ from interface 2, monolayer WS₂ over amorphous HfO₂", "note": "At mid-gap HSE06 has the charge −1 when bare, and 0 with the passivant. Bare: In HSE06's charge +1 every held start rebonded, so that the defect left the site at which it was made, or spread into the glass. A level to a charge that stayed includes that rearrangement, which needn't be undone when the carrier returns.", "HSE06": -0.11, "HISS": 0.2, "r²SCAN": 0.29}, {"member": "a dangling bond on O, backed by two Hf, at H193, 1.2 Å into the amorphous HfO₂ from interface 1, monolayer WS₂ under amorphous HfO₂", "note": "At mid-gap HSE06 has the charge −1 when bare, and 0 with the passivant.", "HSE06": 0.14, "HISS": 0.42, "r²SCAN": 0.53}, {"member": "a dangling bond on O, backed by two Hf, at H198, 1.4 Å into the amorphous HfO₂ from interface 2, monolayer WS₂ over amorphous HfO₂", "note": "At mid-gap HSE06 has the charge −1 when bare, and 0 with the passivant.", "HSE06": -0.33, "HISS": -0.06, "r²SCAN": 0.05}], "agreement": {"margin": 0.05, "all methods": {"on_each_member's_sign": {"agree": 2, "disagree": 1, "too_close_to_tell": 2}, "on_each_pair's_order": {"agree": 9, "disagree": 0, "too_close_to_tell": 1}}, "HISS against HSE06": {"on_each_member's_sign": {"agree": 3, "disagree": 1, "too_close_to_tell": 1}, "on_each_pair's_order": {"agree": 9, "disagree": 0, "too_close_to_tell": 1}, "mean_difference": 0.296, "mean_absolute_difference_as_percent_of_the_mean_size": 75.5, "mean_absolute_difference_in_changes_between_members_as_percent_of_their_mean_size": 9.1}, "r²SCAN against HSE06": {"on_each_member's_sign": {"agree": 2, "disagree": 1, "too_close_to_tell": 2}, "on_each_pair's_order": {"agree": 9, "disagree": 0, "too_close_to_tell": 1}, "mean_difference": 0.39, "mean_absolute_difference_as_percent_of_the_mean_size": 99.5, "mean_absolute_difference_in_changes_between_members_as_percent_of_their_mean_size": 6.8}}}]}